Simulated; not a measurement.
{"material": "Ba(110) on ZrO₂-ended BaZrO₃(001) (cubic perovskite structure)", "family": "metal films on oxides and halides", "design": {"metal": "Ba(110)", "substrate": "BaZrO3(001):ZrO2"}, "interface": "Ba(110) on ZrO₂-ended BaZrO₃(001) (cubic perovskite structure)", "metal_structure": "bcc", "model": "A clean film on a clean face, at 0 K. It is strained to a common cell with at least six of its atoms to a layer, and never to a smaller one or a multiple of that, even where the two lattices match, so it usually meets the face at many different sites. The work of adhesion is the work to part them, or twice the metal's surface energy if that is less. The contact angle follows from it by the Young–Dupré equation.", "method": "r²SCAN+rVV10 with PAW at 450 eV, in the DFT code. The learned potential PET-MAD searched for the face's reconstruction and the film's placing, and DFT relaxed the lowest that it found, with the ceramic's lower half held and the film's outer layers rigid. There is no dipole correction. Each material's crystal and surface energy, and an insulator's band edges, were calculated once beforehand, and aren't among this design's timed runs.", "check_against_measurements": {"summary": "The work of adhesion was compared with published wetting, mostly read at second hand (Harding 1970, Ogino 1973, Li 1992, Gladkikh 2015, and others). Nearly all is of liquid drops, whose works were divided by 0.78, the median ratio of the liquids' measured tensions to the calculated surface energies. On 46 pairs, changes were 0.73 J/m² off, against 0.84 for predicting none, but changes of substrate alone were no better than predicting none, and Fe, Co and Ni on silica came out about 1 J/m² too low. So the least change is supported only for a change of metal. A single contact angle, fitted to all pairs, does better, at 0.60. Pairs that reacted in the laboratory were left out, though some are allowed here, such as Ti on MgO. The angle was not scored, and the height and the barrier are unchecked. Three pairs that were found later, on Y₂O₃ and BaTiO₃, were missed by 0.4 to 0.6 J/m², and leave those figures nearly as they are. Only 16 of the listed crystals were compared, so the rest are unchecked, as are films of Sb, Bi and compounds.", "properties": {"work of adhesion": {"bar": "missed, with an error in a change of 0.73 J/m² where at most 0.45 was allowed, and 73% of signs right where 80% were needed", "least_change_taken_as_resolved": "0.8 J/m²"}}, "failed": {"a work of adhesion's change between two substrates": "an error in a change of 0.68 J/m², against a bar of 0.45 and 0.60 for predicting no change"}}, "warnings": ["A barrier below about 1 eV may be no barrier at all, since r²SCAN's Fermi level stops near its own conduction edge, which lies up to 0.8 eV below HSE06's."], "caution": "Some of these results are doubtful; see the notes after them.", "work_of_adhesion_J_per_m2": 0.8, "work_to_part_J_per_m2": 1.54, "work_to_part_before_sides_relax_J_per_m2": 1.83, "work_to_part_by_PET_MAD_J_per_m2": 1.3, "given_back_as_sides_relax_J_per_m2": {"film": 0.12, "ceramic": 0.17}, "contact_angle_degrees": 0, "metal_surface_energy_J_per_m2": 0.4, "ceramic_surface_energy_mean_of_both_faces_J_per_m2": 1.36, "first_layer_above_highest_ceramic_atom_angstrom": 2.0, "first_layer_to_nearest_ceramic_atom": {"Ba–Ba": {"least_angstrom": 4.18, "mean_angstrom": 4.2, "film_atoms": 7, "film_atoms_near_the_least": 7, "near_means_within_angstrom": 0.35}, "Ba–O": {"least_angstrom": 2.88, "mean_angstrom": 2.89, "film_atoms": 7, "film_atoms_near_the_least": 7, "near_means_within_angstrom": 0.35}, "Ba–Zr": {"least_angstrom": 3.61, "mean_angstrom": 3.62, "film_atoms": 7, "film_atoms_near_the_least": 7, "near_means_within_angstrom": 0.35}}, "in_the_top_angstrom_of_a_cell_of_the_bare_face": "2 O and 1 Zr", "area_angstrom2": 123.1, "film_principal_strains": [0.0344, -0.0419], "angle_as_laid_between_film_shortest_in_plane_bond_and_face_shortest_repeat_degrees": 0.0, "k_mesh": [6, 1, 1], "electron_barrier_with_HSE06_edges_eV": -0.09, "ceramic_HSE06_gap_on_its_mesh_eV": 4.71, "barrier_range_over_the_middle_atoms_eV": 0.72, "barrier_definition": "The bulk's HSE06 conduction edge, lined up on the electrostatic potential at the slab's middle atoms, less the slab's r²SCAN+rVV10 Fermi level. The range is the span of those atoms' line-ups. That span is between single sites of a thin, relaxed slab, and isn't the mean's error. In 173 test designs the innermost atoms alone moved the mean by at most about 0.25 eV.", "bulk_HSE06_and_r2SCAN_edges_seconds_on_16_CPUs": 10, "structure_relaxed_by_PET_MAD": {"cell_angstrom": [[4.193, 0.0, 0.0], [0.0, 29.353, 0.0], [0.0, 0.0, 30.227]], "elements": ["Ba", "Ba", "Ba", "Ba", "Ba", "Ba", "Ba", "O", "O", "O", "O", "O", "O", "O", "Zr", "Zr", "Zr", "Zr", "Zr", "Zr", "Zr", "O", "O", "O", "O", "O", "O", "O", "O", "O", "O", "O", "O", "O", "O", "Ba", "Ba", "Ba", "Ba", "Ba", "Ba", "Ba", "O", "O", "O", "O", "O", "O", "O", "Zr", "Zr", "Zr", "Zr", "Zr", "Zr", "Zr", "O", "O", "O", "O", "O", "O", "O", "O", "O", "O", "O", "O", "O", "O", "Ba", "Ba", "Ba", "Ba", "Ba", "Ba", "Ba", "Ba", "Ba", "Ba", "Ba", "Ba", "Ba", "Ba", "Ba", "Ba", "Ba", "Ba", "Ba", "Ba", "Ba", "Ba", "Ba", "Ba", "Ba", "Ba", "Ba", "Ba"], "positions_angstrom": [[4.192, 29.35, 5.616], [4.192, 4.19, 5.616], [4.192, 8.383, 5.616], [4.192, 12.576, 5.616], [4.192, 16.77, 5.616], [4.192, 20.963, 5.616], [4.192, 25.156, 5.616], [2.098, 2.1, 5.5], [2.098, 6.294, 5.5], [2.098, 10.487, 5.5], [2.098, 14.68, 5.5], [2.098, 18.873, 5.5], [2.098, 23.067, 5.5], [2.098, 27.26, 5.5], [2.097, 2.097, 7.541], [2.097, 6.29, 7.541], [2.097, 10.483, 7.541], [2.097, 14.676, 7.541], [2.097, 18.87, 7.541], [2.097, 23.063, 7.541], [2.097, 27.256, 7.541], [0.0, 2.097, 7.541], [0.0, 6.29, 7.541], [0.0, 10.483, 7.541], [0.0, 14.676, 7.541], [0.0, 18.87, 7.541], [0.0, 23.063, 7.541], [0.0, 27.256, 7.541], [2.097, 0.0, 7.541], [2.097, 4.193, 7.541], [2.097, 8.387, 7.541], [2.097, 12.58, 7.541], [2.097, 16.773, 7.541], [2.097, 20.966, 7.541], [2.097, 25.16, 7.541], [-0.004, 0.003, 9.686], [-0.001, 4.194, 9.684], [0.002, 8.386, 9.687], [-0.002, 12.578, 9.679], [-0.004, 16.772, 9.682], [0.001, 20.97, 9.682], [-0.0, 25.164, 9.68], [2.094, 2.096, 9.719], [2.106, 6.288, 9.72], [2.102, 10.487, 9.721], [2.098, 14.673, 9.715], [2.1, 18.868, 9.72], [2.104, 23.064, 9.716], [2.099, 27.253, 9.721], [2.082, 2.1, 11.757], [2.109, 6.293, 11.758], [2.102, 10.488, 11.758], [2.08, 14.672, 11.75], [2.094, 18.873, 11.754], [2.113, 23.076, 11.752], [2.091, 27.26, 11.759], [4.182, 2.1, 11.909], [4.205, 6.289, 11.916], [4.199, 10.486, 11.92], [4.184, 14.677, 11.909], [4.192, 18.871, 11.92], [4.206, 23.066, 11.912], [4.19, 27.259, 11.92], [2.085, 0.003, 11.929], [2.096, 4.195, 11.936], [2.116, 8.389, 11.923], [2.092, 12.583, 11.936], [2.087, 16.772, 11.92], [2.109, 20.971, 11.918], [2.111, 25.163, 11.934], [4.243, 25.178, 13.906], [0.052, 21.004, 13.867], [4.136, 16.761, 13.87], [4.143, 12.599, 13.906], [0.077, 8.401, 13.895], [-0.006, 4.205, 13.895], [4.116, 29.368, 13.898], [2.034, 27.264, 17.677], [2.488, 22.997, 17.627], [4.181, 18.868, 17.824], [1.685, 14.739, 17.626], [2.131, 10.47, 17.676], [3.111, 6.27, 17.654], [1.07, 2.108, 17.65], [4.479, 25.158, 21.185], [1.484, 20.965, 21.185], [2.682, 16.771, 21.185], [3.88, 12.578, 21.185], [0.885, 8.385, 21.185], [2.083, 4.192, 21.185], [3.281, 29.351, 21.185], [1.784, 27.255, 24.727], [2.982, 23.061, 24.727], [4.18, 18.868, 24.727], [1.185, 14.675, 24.727], [2.383, 10.482, 24.727], [3.581, 6.288, 24.727], [0.586, 2.095, 24.727]]}, "structure_relaxed_by_DFT": {"cell_angstrom": [[4.193, 0.0, 0.0], [0.0, 29.353, 0.0], [0.0, 0.0, 30.227]], "elements": ["Ba", "Ba", "Ba", "Ba", "Ba", "Ba", "Ba", "O", "O", "O", "O", "O", "O", "O", "Zr", "Zr", "Zr", "Zr", "Zr", "Zr", "Zr", "O", "O", "O", "O", "O", "O", "O", "O", "O", "O", "O", "O", "O", "O", "Ba", "Ba", "Ba", "Ba", "Ba", "Ba", "Ba", "O", "O", "O", "O", "O", "O", "O", "Zr", "Zr", "Zr", "Zr", "Zr", "Zr", "Zr", "O", "O", "O", "O", "O", "O", "O", "O", "O", "O", "O", "O", "O", "O", "Ba", "Ba", "Ba", "Ba", "Ba", "Ba", "Ba", "Ba", "Ba", "Ba", "Ba", "Ba", "Ba", "Ba", "Ba", "Ba", "Ba", "Ba", "Ba", "Ba", "Ba", "Ba", "Ba", "Ba", "Ba", "Ba", "Ba", "Ba"], "positions_angstrom": [[4.192, 29.35, 5.616], [4.192, 4.19, 5.616], [4.192, 8.383, 5.616], [4.192, 12.576, 5.616], [4.192, 16.77, 5.616], [4.192, 20.963, 5.616], [4.192, 25.156, 5.616], [2.098, 2.1, 5.5], [2.098, 6.294, 5.5], [2.098, 10.487, 5.5], [2.098, 14.68, 5.5], [2.098, 18.873, 5.5], [2.098, 23.067, 5.5], [2.098, 27.26, 5.5], [2.097, 2.097, 7.541], [2.097, 6.29, 7.541], [2.097, 10.483, 7.541], [2.097, 14.676, 7.541], [2.097, 18.87, 7.541], [2.097, 23.063, 7.541], [2.097, 27.256, 7.541], [0.0, 2.097, 7.541], [0.0, 6.29, 7.541], [0.0, 10.483, 7.541], [0.0, 14.676, 7.541], [0.0, 18.87, 7.541], [0.0, 23.063, 7.541], [0.0, 27.256, 7.541], [2.097, 0.0, 7.541], [2.097, 4.193, 7.541], [2.097, 8.387, 7.541], [2.097, 12.58, 7.541], [2.097, 16.773, 7.541], [2.097, 20.966, 7.541], [2.097, 25.16, 7.541], [-0.006, -0.002, 9.672], [-0.0, 4.194, 9.673], [0.006, 8.391, 9.671], [-0.001, 12.579, 9.672], [-0.002, 16.77, 9.673], [0.004, 20.973, 9.673], [0.002, 25.161, 9.671], [2.091, 2.099, 9.718], [2.106, 6.289, 9.717], [2.1, 10.482, 9.715], [2.095, 14.678, 9.715], [2.1, 18.87, 9.721], [2.103, 23.062, 9.714], [2.095, 27.257, 9.714], [2.087, 2.094, 11.758], [2.11, 6.297, 11.758], [2.104, 10.487, 11.76], [2.09, 14.671, 11.76], [2.102, 18.872, 11.76], [2.108, 23.073, 11.76], [2.088, 27.255, 11.759], [4.185, 2.097, 11.863], [4.206, 6.292, 11.861], [4.2, 10.484, 11.85], [4.19, 14.674, 11.855], [4.2, 18.87, 11.877], [4.203, 23.069, 11.849], [4.187, 27.258, 11.85], [2.089, -0.0, 11.858], [2.102, 4.194, 11.856], [2.105, 8.388, 11.862], [2.1, 12.578, 11.866], [2.103, 16.772, 11.853], [2.106, 20.968, 11.852], [2.096, 25.163, 11.868], [4.206, 25.173, 13.895], [0.036, 21.006, 13.866], [4.17, 16.743, 13.863], [4.18, 12.576, 13.893], [0.046, 8.412, 13.876], [0.007, 4.199, 13.854], [4.142, 29.334, 13.873], [1.967, 27.26, 17.601], [2.551, 23.042, 17.578], [4.182, 18.871, 17.686], [1.634, 14.7, 17.58], [2.215, 10.48, 17.601], [3.137, 6.284, 17.62], [1.05, 2.103, 17.618], [4.48, 25.159, 21.177], [1.485, 20.966, 21.177], [2.683, 16.773, 21.177], [3.881, 12.579, 21.177], [0.886, 8.386, 21.177], [2.084, 4.193, 21.177], [3.282, 29.352, 21.177], [1.784, 27.256, 24.719], [2.982, 23.062, 24.719], [4.18, 18.869, 24.719], [1.185, 14.676, 24.719], [2.383, 10.483, 24.719], [3.581, 6.289, 24.719], [0.586, 2.096, 24.719]]}, "work_of_adhesion_is_capped": "The calculated work to part is larger than the metal's own work of cohesion, so the work of adhesion is the latter. The work to part is the interface's, and a margin of under about 0.1 J/m² doesn't settle which would break first.", "notes_on_the_results": {"known_limit": "The size of a negative barrier is unsure. Such a value says only that this method finds no barrier, with r²SCAN+rVV10's Fermi level above even HSE06's bulk conduction edge. Electrons can then enter the ceramic and bend its bands over 1 to 3 nm, so the value depends on the depth at which it's read, which here is the middle of a thin slab. On TiO₂ and titanates, and less so on NaTaO₃ and WO₃, a negative value may come more from the line-up than from bending, as it depends on which atoms place the edge. Which atoms place the edge correctly wasn't established.", "warnings": ["The first layer's atoms have moved sideways against one another by 1.2 Å in rms, so that layer has turned or rearranged under the rest of the film, and the results are for that structure. In PET-MAD this placing takes 1.30 J/m² to part, against a median of 1.30 for all 16."]}, "run_times": ["search of a film's placings with PET-MAD (98 atoms): 97 s on 16 vCPUs (AMD EPYC).", "r²SCAN+rVV10 relaxation of a slab, 5 runs (28 to 98 atoms): 21 to 326 s each on 16 vCPUs (AMD EPYC, Intel Xeon).", "r²SCAN+rVV10 levels of a slab (98 atoms): 74 s on 16 vCPUs (AMD EPYC)."]}